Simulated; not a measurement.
{"formula": "C18H24FeN14O6", "space_group": "R-3", "property": "Bader charges", "method": {"name": "r²SCAN+rVV10, with Bader's analysis of the density", "program": "our DFT code", "known_error": "In our tests on over 100 crystals, our DFT code's and VASP's mean charges of an element differed by 0.01 e in the median, and by about 0.3 e at most, in perchlorates, where our DFT code's match a calculation with all the electrons."}, "notes": ["Sites are numbered by element in the order of the structure's list, and are given only where an element's atoms differ by 0.05 e or more.", "A Bader charge is not an oxidation state: in a salt it's usually smaller, and in an alloy it also counts how the atoms share the space.", "Our own script averages the atoms' charges, and gives any maximum of the density on a bond between two like atoms of a non-metal or metalloid to those atoms."], "caution": "The crystal's structure or ground state is in some doubt; see the notes after the results.", "structure": {"cell": {"a": 12.077, "c": 13.932}, "sites": [["Fe", "3a", 0, 0, 0], ["C", "18f", 0.0047, 0.1623, 0.17], ["C", "18f", 0.0455, 0.4267, 0.8584], ["C", "18f", 0.06, 0.5041, 0.7135], ["O", "18f", 0.0484, 0.9291, 0.3937], ["N", "6c", 0, 0, 0.3936], ["N", "18f", 0.0228, 0.5756, 0.2205], ["N", "18f", 0.045, 0.1537, 0.079], ["H", "18f", -0.0005, 0.3728, 0.922], ["H", "18f", 0.0312, 0.5182, 0.6436], ["H", "18f", 0.0531, 0.9212, 0.7869], ["H", "18f", 0.0361, 0.8223, 0.5639]], "relaxed_in": "r²SCAN+rVV10", "starting_structure": "a measured one from the Crystallography Open Database"}, "values": {"mean_charges_e": {"Fe": 1.28, "C": 0.61, "O": -0.58, "N": -1.0, "H": 0.22}, "charges_of_unlike_sites_e": {"C1": 0.4, "C2": 0.39, "C3": 1.05, "N1": 0.87, "N2": -1.36, "N3": -1.27, "H1": 0.12, "H2": 0.12, "H3": 0.09, "H4": 0.53}, "mean_basin_volumes_Å3": {"Fe": 8.3, "C": 10.2, "O": 15.7, "N": 11.7, "H": 5.0}}, "ground_state": {"method": "r²SCAN+rVV10", "program": "our DFT code", "energy_above_hull_meV_per_atom": 291, "magnetic_order": "none"}, "notes_on_the_results": {"notes": ["The basins leave out 3% of the cell, where the density is under 0.001 electrons per bohr³.", "The remaining notes are on the crystal's structure and ground state.", "Its volume ends 10% smaller than in the measured structure from which it began. The calculation leaves out thermal and zero-point expansion.", "An atom of Fe has a shortest bond of 1.99 Å, against 2.20 in the starting structure. So it may have ended in a lower spin state than the real crystal's, and then the structure, moments and gap aren't the real one's.", "In our tests on crystals of molecules, so narrow a gap in r²SCAN+rVV10 was typically 40 to 50% narrower than HSE06's."]}, "run_times": {"this_property": ["Our DFT code, r²SCAN+rVV10 single point with Bader charges (63 atoms, 81 k-points): 29 s on 16 vCPUs (AMD EPYC)."]}}